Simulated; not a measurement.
{"formula": "BaMg2P2", "space_group": "P-3m1", "property": "point defect", "of": {"defect": "Al on Mg's site"}, "method": {"name": "HSE06 supercell at one k-point, with the atoms held where r²SCAN+rVV10 left them after a search in PBEsol, and corrected for its size", "program": "VASP 6.6.1, with our DFT code for the band gap and the permittivities, and pydefect 0.10.1 for the correction", "known_error": "Twenty donors' levels were 0.13 eV from measured ones on average, but the eight deeper than 0.1 eV were 0.3 off and the worst 1.2."}, "notes": ["Charges from +1 to −1 were calculated, in a supercell of 50 atoms whose images lie 10.7 Å apart. There, at one mean-value k-point, away from Γ, VASP relaxed ten defect structures with PBEsol, and then, with r²SCAN+rVV10, the best at each charge that the defect held. A relaxation stops, often at its first step in the second functional, once it is predicted to gain under 4 meV more in the first or 8 meV in the second, and that gain is counted. One that runs out of steps may have up to 50 meV left. The size correction (after Kumagai and Oba) uses a static permittivity of 13.3 to 15.6 by axis.", "Only the nearest neighbours are listed, so longer bonds may be left out.", "A shallow level's depth isn't the hybrid's own, since the model takes its mass and permittivity from the study in r²SCAN.", "The remaining notes are on the crystal's structure and ground state.", "The gap in r²SCAN+rVV10 is typically 20 to 30% too narrow, by our tests."], "caution": "Some of these results are doubtful; see the notes after them.", "values": {"host_band_gap_eV": 1.79, "stable_charges": [1, 0], "transition_levels": [{"charges": "+1/0", "above_valence_band_eV": 1.76, "below_conduction_band_eV": 0.03, "kind": "shallow donor"}]}, "structure": {"cell": {"a": 4.354, "c": 7.581}, "sites": [["Ba", "1a", 0, 0, 0], ["Mg", "2d", "1/3", "2/3", 0.3772], ["P", "2d", "1/3", "2/3", 0.7231]], "relaxed_in": "r²SCAN+rVV10", "starting_structure": "a calculated one from the Materials Project"}, "ground_state": {"method": "r²SCAN+rVV10", "program": "our DFT code", "energy_above_hull_meV_per_atom": 0, "magnetic_order": "none"}, "notes_on_the_results": {"notes": ["VASP then ran HSE06 on two of the defect's structures and on the perfect cell, with the atoms held. Those are the states that were stable in r²SCAN or might become so, and the hybrid hasn't tested any other charge. The valence-band top is the perfect cell's highest level, moved by r²SCAN's step from its k-point to the true top, and the gap of 1.8 eV is HSE06's by our DFT code.", "As the Fermi level rises through the gap, the defect's charge goes from +1 to 0. (+1/0) is shallow: no deeper state of its electron was found, and a hydrogen-like model with a calculated band mass of 0.41 free-electron masses binds it by roughly 0.028 eV. No negative state was found to be stable in the gap.", "Counting from the valence-band top, the study from r²SCAN+rVV10's energies, in the same gap, has (+1/0) shallow, about 0.028 eV from the conduction-band bottom by a hydrogen-like model.", "At a charge of +1, it has 4 P at 2.44 to 2.48 Å and 3 Mg at 3.14 Å, where Mg had 4 P at 2.63 Å and 3 Mg at 3.13 Å.", "In HSE06 some of the charge is in a band at a charge of 0, so that state is left out.", "At a charge of −1 the extra electrons spread widely from each of the search's usual starting structures that settled in PBEsol, whose conduction band lies too low. A DX centre isn't ruled out.", "These further numbers aren't settled. A state at a charge of 0 isn't counted, since some of the charge is in a band. If it is counted, then by HSE06's own states, at +1 and 0, (+1/0) lies 0.15 eV inside the conduction band. The energy of so spread an electron depends on the cell. At its one k-point, the perfect crystal's lowest empty level lies 0.43 eV above the conduction-band bottom, and the electron gains up to 0.11 eV by exchange with itself."]}, "run_times": {"this_property": ["Our DFT code, r²SCAN single point, 2 runs (5 atoms): 5 s (81 k-points) and 7 s (375 k-points) on 4 vCPUs (AMD EPYC).", "Our DFT code, r²SCAN single point with band energies, 4 runs (5 atoms): from 4 s (81 k-points, bands at 12 k-points) to 7 s (81 k-points, bands at 68 k-points) on 4 vCPUs (AMD EPYC), summing to 23 s.", "Our DFT code, HSE06 single point (5 atoms, 144 k-points): 18 s on 16 vCPUs (AMD EPYC).", "Our DFT code, r²SCAN DFPT Γ-point phonons, permittivity and Born charges with their ground state (5 atoms, 144 k-points, further k-points of its own for the field's response): 20 s on 16 vCPUs (AMD EPYC).", "pydefect, finite-size charge corrections, 10 runs: 2 to 3 s each on 4 vCPUs, summing to 27 s.", "Its runs, timed or not, include those on the perfect crystal, and the semilocal search for the defect's structures."]}}